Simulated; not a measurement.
{"formula": "KV2AsO8", "space_group": "C2/m", "property": "relaxed structure and formation energy", "method": {"name": "r²SCAN", "program": "dft", "known_error": "On oxides and halides in our tests, it missed measured formation enthalpies by 0.07 eV per atom and volumes by 1% on average. Its competing phases and elements may have used any of our builds. Put on one zero, their energies agreed within 0.13 meV per atom in nine of ten, but about one magnetic run in fifty ended in another state."}, "notes": ["A learned potential took the relaxation's first steps, and DFT finished it. No distortion of lower symmetry was looked for, except any that an order of spins or orbitals brings, so the crystal may be unstable against one.", "The hull is built from a list of measured and predicted phases of these elements, in the same method. Most of those were relaxed by a learned potential and then loosely by DFT, which in a few left the potential's cell as it was.", "In our tests the cohesive energies of 22 transition metals missed by 0.4 eV per atom on average, and a compound carries its elements' errors in proportion.", "A label such as O1 counts that element's sites, in the structure's order.", "The formation energy is relative to bcc K, bcc V, black As (not its usual form) and O₂ molecules.", "Our list of phases has no other structure of this formula, so none was compared.", "In a chromate or an alkali metal's vanadate, the gap in r²SCAN can be too wide, as four were by 15 to 23% in our tests."], "values": {"formation_energy_eV_per_atom": -2.159, "energy_above_hull_meV_per_atom": 3, "cohesive_energy_eV_per_atom": 5.14, "band_gap_eV": 2.87, "gap_is_direct": false, "least_direct_gap_eV": 3.18, "density_g_per_cm3": 3.25, "volume_Å3_per_atom": 14.63, "magnetic_order": "none", "dimensions_of_bonding": 3, "is_polar": false, "nearest_neighbours_Å": {"V–O": 1.61, "As–O": 1.82, "K–O": 2.81}, "neighbours": {"K": "10 O (4 at 2.81, 2 at 2.87 and 4 at 3.20 Å)", "V": "4 O (1 at 1.61, 1 at 1.72 and 2 at 1.77 Å) [VO₄ tetrahedron, uneven bonds]", "As": "6 O at 1.82 Å [AsO₆ octahedron]", "O1": "1 V at 1.72 Å and 1 As at 1.82 Å (V–O–As 146°)", "O2": "1 V at 1.61 Å and 3 K (1 at 2.87 and 2 at 3.20 Å)", "O3": "1 V at 1.77 Å, 1 As at 1.82 Å (V–O–As 136°) and 1 K at 2.81 Å"}, "shortest_distances_of_other_pairs_Å": {"K–V": 3.69, "V–V": 3.82}, "lowest_mixture_of_other_formulas": [{"formula": "K3V3O6(AsO4)2", "space_group": "Pnma", "share_of_atoms": 0.458, "formation_energy_eV_per_atom": -2.154}, {"formula": "VO(AsO4)", "space_group": "Cc", "share_of_atoms": 0.292, "formation_energy_eV_per_atom": -1.864, "structure_is_by_analogy": true}, {"formula": "KV3O8", "space_group": "P2_1/m", "share_of_atoms": 0.25, "formation_energy_eV_per_atom": -2.523, "structure_is_from": "the Materials Project"}], "energy_above_that_mixture_meV_per_atom": 3}, "structure": {"cell": {"a": 8.491, "b": 5.437, "c": 7.625, "beta": 94.13}, "sites": [["K", "2a", 0, 0, 0], ["V", "4i", 0.371, 0, 0.6949], ["As", "2c", 0, 0, 0.5], ["O", "4i", 0.2139, 0, 0.5402], ["O", "4i", 0.3178, 0, 0.893], ["O", "8j", 0.0145, 0.232, 0.3301]], "relaxed_in": "r²SCAN", "before_relaxation": {"source": "a guess, made by putting other elements into another crystal's structure, and relaxing or resizing it with learned potentials", "space_group": "C2/m", "cell": {"a": 8.614, "b": 5.4, "c": 7.727, "beta": 92.13}, "sites": [["K", "2a", 0, 0, 0], ["V", "4i", 0.3632, 0, 0.693], ["As", "2c", 0, 0, 0.5], ["O", "4i", 0.2094, 0, 0.5428], ["O", "4i", 0.3098, 0, 0.8924], ["O", "8j", 0.0211, 0.2318, 0.332]]}}, "notes_on_the_results": {"notes": ["Through its 4 O, V shares corners with 3 As. Through its 6 O, As shares corners with 6 V. That count leaves out K.", "The relaxed crystal is itself among the listed phases, one built by analogy with a form of KV₂SbO₈.", "No moments survive from a start with parallel spins.", "The band gap is indirect, from the zone-boundary point k = (0, 0, 0.5) to the zone-boundary point k = (0.5, 0.5, −0.5). The least direct gap lies at a point near k = (0.98, 0.28, 0.03). Here k is in the reciprocal axes of the conventional cell."]}, "run_times": {"relaxation_and_ground_state": ["The learned potential PET-OMat, first guess at the structure, which DFT may not use (12 atoms): 14 s on 4 vCPUs (AMD EPYC).", "r²SCAN single point, 2 runs (12 atoms): 11 s (48 k-points, spin-polarised) and 17 s (240 k-points) on 4 vCPUs (Intel Xeon).", "r²SCAN relaxation (12 atoms, 48 k-points, 8 steps): 16 s on 4 vCPUs (Intel Xeon).", "r²SCAN single point with band energies (12 atoms, 63 k-points, bands at 117 k-points): 6 s on 16 vCPUs (Intel Xeon).", "r²SCAN single point with band energies, 2 runs (12 atoms, 63 k-points): 9 s (bands at 15 k-points) and 13 s (bands at 76 k-points) on 4 vCPUs (Intel Xeon).", "Together these used 6.9 vCPU-minutes."]}}